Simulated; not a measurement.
{"formula": "C26H28N6", "space_group": "P-1", "property": "band gap under pressure", "method": {"name": "r²SCAN+rVV10, from cells of slightly less and more volume with the shape and atoms relaxed, at 0 K", "program": "dft", "known_error": "In our tests of r²SCAN on nine mostly stiff crystals without moments, the gap's dE/d ln V was on average 1.0 eV from the measured one and its dE/dP 7 meV per GPa, though a soft crystal's error per GPa can be many times that."}, "notes": ["Its molecules, chains or layers are only weakly bound to one another, so the modulus, and any slope per GPa, is rough.", "The remaining notes are on the crystal's structure and ground state.", "In a crystal of molecules, the gap in r²SCAN+rVV10 was typically 35 to 45% narrower than by G₀W₀ in our tests."], "caution": "Some of these results are doubtful; see the notes after them.", "structure": {"cell": {"a": 6.16, "b": 9.419, "c": 10.238, "alpha": 77.93, "beta": 90.59, "gamma": 73.23}, "sites": [["C", "2i", 0.0222, 0.0729, 0.1411], ["C", "2i", 0.0195, 0.7458, 0.4174], ["C", "2i", 0.0528, 0.0556, 0.7796], ["C", "2i", 0.0691, 0.9918, 0.5646], ["C", "2i", 0.0788, 0.6886, 0.9963], ["C", "2i", 0.146, 0.3052, 0.9847], ["C", "2i", 0.1782, 0.6211, 0.363], ["C", "2i", 0.2342, 0.3975, 0.2944], ["C", "2i", 0.2527, 0.0578, 0.1288], ["C", "2i", 0.3159, 0.1755, 0.0491], ["C", "2i", 0.404, 0.617, 0.3457], ["C", "2i", 0.4607, 0.3844, 0.2734], ["C", "2i", 0.4526, 0.5029, 0.6996], ["H", "2i", -0.0052, 0.153, 0.8262], ["H", "2i", 0.06, 0.7204, 0.5255], ["H", "2i", 0.0898, 0.8796, 0.6288], ["H", "2i", 0.1557, 0.2591, 0.5972], ["H", "2i", 0.1601, 0.3117, 0.2741], ["H", "2i", 0.1864, 0.3994, 0.9201], ["H", "2i", 0.2164, 0.5895, 0.0454], ["H", "2i", 0.2419, -0.0029, 0.5414], ["H", "2i", 0.2403, 0.0219, 0.7866], ["H", "2i", 0.2752, 0.5082, 0.71], ["H", "2i", 0.3782, 0.9539, 0.181], ["H", "2i", 0.494, 0.1677, 0.0385], ["H", "2i", 0.4645, 0.7064, 0.3699], ["H", "2i", 0.4353, 0.7097, 0.7653], ["N", "2i", 0.0416, 0.8958, 0.3594], ["N", "2i", 0.0943, 0.5128, 0.3374], ["N", "2i", 0.1412, 0.8018, 0.9199]], "relaxed_in": "r²SCAN+rVV10", "starting_structure": "a measured one from the Crystallography Open Database"}, "values": {"gap_slope_with_pressure_meV_per_GPa": -84.1, "gap_slope_with_log_volume_eV": 0.97, "least_direct_gap_slope_with_log_volume_eV": 0.91, "hydrostatic_bulk_modulus_GPa": 11.5}, "ground_state": {"method": "r²SCAN+rVV10", "program": "dft", "energy_above_hull_meV_per_atom": 194, "band_gap_eV": 3.43, "magnetic_order": "none"}, "notes_on_the_results": {"notes": ["With 2% less and more volume (steps of 0.02 in ln V), and the shape and atoms relaxed, the pressure changes by +0.25 and −0.21 GPa, which is a bulk modulus of 11.5 GPa. Each 1% of volume changes a by 0.33%, b by 0.25% and c by 0.35%, and the angles too.", "The r²SCAN+rVV10 gap changes by −19 meV when squeezed and by +20 meV when stretched, so dE/d ln V is 0.97 eV and dE/dP is −84.1 meV per GPa.", "The least direct gap changes by −18 meV when squeezed and by +18 meV when stretched, so its dE/d ln V is 0.91 eV and its dE/dP is −78.8 meV per GPa.", "A slope of under 1 eV in the volume is within the method's error, so even its sign is unsure.", "The remaining notes are on the crystal's structure and ground state.", "Its volume ends 7% smaller than in the measured structure from which it began. The calculation leaves out thermal and zero-point expansion."]}, "run_times": {"this_property": ["r²SCAN+rVV10 relaxation in a fixed cell, 11 runs (60 atoms, 72 k-points): from 23 s (6 steps) to 4.8 min (11 steps) on 16 vCPUs, summing to 18 min.", "r²SCAN+rVV10 single point with band energies, 3 runs (60 atoms, bands at 80 k-points): from 11 s (16 k-points) to 25 s (20 k-points) on 16 vCPUs, summing to 59 s.", "Together these used 5.1 vCPU-hours."]}}